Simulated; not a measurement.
{"formula": "In2SbP", "space_group": "P-4m2", "property": "infrared spectrum", "method": {"name": "r²SCAN+rVV10, from the harmonic vibrations at Γ and the Born charges, with the response to a field in r²SCAN", "program": "dft", "known_error": "In our tests of r²SCAN on 200 measured infrared and Raman lines of 41 crystals, half of the frequencies were within 1.6% and nine in ten within 7%, soft ones worst, but no intensity was compared with a measurement."}, "notes": ["By symmetry, the optical modes are A1, seen in Raman spectra alone; and 2B2 + 3E, seen in both Raman and infrared spectra.", "Only a few kinds of bond are examined in naming a mode's motion, so it may also stretch others.", "The lines are at their harmonic, transverse frequencies. Stability away from Γ wasn't calculated. Intensities are areas, averaged over directions and for a mole of the formula as it's written. A relative one has the largest as 100, and is null where symmetry forbids the line. Brackets give the direction of the field that is absorbed. Only the main shares of the kinetic energy are given."], "caution": "Some of these results are doubtful; see the notes after them.", "values": {"infrared_active_lines": 5, "strongest_line_cm-1": null}, "structure": {"cell": {"a": 4.38, "c": 6.221}, "sites": [["In", "2g", 0, 0.5, 0.2748], ["Sb", "1a", 0, 0, 0], ["P", "1c", 0.5, 0.5, 0.5]], "relaxed_in": "r²SCAN+rVV10", "starting_structure": "a calculated one from the Open Quantum Materials Database"}, "ground_state": {"method": "r²SCAN+rVV10", "program": "dft", "energy_above_hull_meV_per_atom": 51, "magnetic_order": "none"}, "notes_on_the_results": {"notes": ["In r²SCAN+rVV10 the gap is only 0.10 eV, just under our limit of 0.1 eV, below which the response to a field may not be converged. So the spectrum's numbers are only as calculated, and none but the number of lines counts as a value.", "The Born charges, as means over directions and each element's atoms, are 2.50 for In, −2.07 for Sb and −2.92 for P. A line's dipole needn't follow from the mean Born charges, since their principal values run from −2.61 to −1.81 for Sb.", "The highest longitudinal wave lies at 301 cm⁻¹.", "Spin–orbit coupling closes the gap in r²SCAN+rVV10, so these values, which leave it out, may be far off.", "The remaining notes are on the crystal's structure and ground state.", "In r²SCAN+rVV10, a gap as narrow as this crystal's is often half the real one, or less."]}, "run_times": {"this_property": ["r²SCAN+rVV10 finite-difference Γ-point phonons with their ground state (4 atoms, 288 k-points): 22 s on 16 vCPUs (AMD EPYC).", "r²SCAN DFPT permittivity and Born charges with their ground state (4 atoms, 288 k-points, 6,292-point k-mesh for the density and further k-points of its own for the field's response): 3.2 min on 4 vCPUs (AMD EPYC).", "Together these used 19 vCPU-minutes."]}}